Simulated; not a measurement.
{"formula": "MgPt4ZnGa2", "space_group": "R-3m", "property": "electric field gradients and quadrupole couplings", "method": {"name": "r²SCAN", "program": "dft", "known_error": "These runs use's own PAW data, which differ from the ground state's."}, "notes": ["The gradients are for atoms at rest. Vzz is the tensor's principal value of largest size. A coupling is the size of eQVzz/h, for the isotope's tabulated quadrupole moment Q (Stone, IAEA, INDC(NDS)-0833, 2021). A site's number counts its element's sites in the structure's order.", "Spin–orbit coupling is left out, which can move the gradients at and beside Pt. In our tests it moved some heavy elements' by next to nothing, and Bi's in Bi₂Se₃ by over half."], "caution": "Some of these results are doubtful; see the notes after them.", "values": {"sites": {"Mg": {"Vzz_1e21_V_per_m2": -0.08, "asymmetry": 0.0, "isotope": "25Mg", "quadrupole_coupling_size_MHz": 0.366, "highest_NQR_line_MHz": 0.11}, "Pt1": {"Vzz_1e21_V_per_m2": 2.56, "asymmetry": 0.0, "Vzz_axis": "along c (along its bonds to Ga and Mg)"}, "Pt2": {"Vzz_1e21_V_per_m2": -2.57, "asymmetry": 0.0, "Vzz_axis": "along c (along its bonds to Ga and Zn)"}, "Zn": {"Vzz_1e21_V_per_m2": -1.31, "asymmetry": 0.0, "isotope": "67Zn", "quadrupole_coupling_size_MHz": 3.87, "highest_NQR_line_MHz": 1.16}, "Ga": {"Vzz_1e21_V_per_m2": 1.1, "asymmetry": 0.0, "isotope": "69Ga", "quadrupole_coupling_size_MHz": 4.56, "highest_NQR_line_MHz": 2.28}}}, "structure": {"cell": {"a": 4.368, "c": 21.417}, "sites": [["Mg", "3a", 0, 0, 0], ["Pt", "6c", 0, 0, 0.1281], ["Pt", "6c", 0, 0, 0.3803], ["Zn", "3b", 0, 0, 0.5], ["Ga", "6c", 0, 0, 0.2532]], "relaxed_in": "r²SCAN", "starting_structure": "a calculated one from the Alexandria database"}, "ground_state": {"method": "r²SCAN", "program": "dft", "energy_above_hull_meV_per_atom": 86, "magnetic_order": "none"}, "notes_on_the_results": {"notes": ["By Löwdin's projections in the DFT code, Pt1's d orbitals hold 9.20 electrons, and dxy + dx²−y² − (dxz + dyz)/2 − dz² is 0.00, with z along the axis of Vzz; Pt2's d orbitals hold 9.23 electrons, and dxy + dx²−y² − (dxz + dyz)/2 − dz² is −0.01, with z along the axis of Vzz. These counts move charge from anions to cations, so they compare only between sites with like neighbours, and to about 0.03 electron. A positive imbalance makes Vzz more positive, but uneven p orbitals, which aren't counted, often outweigh it.", "The gradient at Pt1 and Pt2 is what is left of large parts that cancel.", "At Mg, Zn and Ga, a coarser mesh of k-points may change the gradient by up to a quarter, or by 0.04 × 10²¹ V/m² where it is small.", "We haven't compared a gradient at Pt1 and Pt2 with measurement, so the known error doesn't cover it."]}, "run_times": {"this_property": ["r²SCAN single point with electric field gradients (8 atoms, 4,000 k-points): 92 s on 4 vCPUs (Intel Xeon).", "r²SCAN single point with electric field gradients on a coarser k-mesh as a check (8 atoms, 1,728 k-points): 29 s on 4 vCPUs (Intel Xeon).", "r²SCAN single point (8 atoms, 864 k-points): 19 s on 4 vCPUs (AMD EPYC).", "Together these used 9.3 vCPU-minutes."]}}